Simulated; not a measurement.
{"title": "Diffusion of Al through hexagonal VN, by N vacancies", "series": ["Al in conducting nitrides, on a non-metal's site", "Guests in hexagonal VN, on the N site"], "method": "Plane-wave PAW DFT in our DFT code, in a neutral periodic cell of the ideal crystal, of fixed size, at 0 K, with no zero-point energy or spin–orbit coupling. The learned potential PET-OMat-S 1.0 proposed starting structures, and gives none of the values. r²SCAN relaxed them with quicker settings: a 2×2×2 k-mesh, a smearing of 0.2 eV, coarser grids, larger cores for a host's late metals, and plane waves that fade out around 390 eV. r²SCAN's energies are single points at those structures, on a 6×6×6 mesh (interpolated from a coarser one) with that cutoff at 510 eV and a search for lower electronic and magnetic states, and are extrapolated from a smearing of 0.1 eV to none. PBEsol, RPBE and optB86b-vdW gave single points on the coarse mesh, with spin only where r²SCAN has moments and with those structures stretched to each one's own lattice, and take r²SCAN's correction for the mesh. ", "search": "The potential found 15 forms and tried 102 paths between them. r²SCAN then made 18 relaxations, screened the saddles that could matter by single points, and made 17 climbing-image elastic bands, from bent starts. No saddle's vibrations were calculated. The search allows one vacancy, within 4.8 Å of the guest, and at most one host atom on a wrong site, so it leaves out clusters of vacancies. This is diffusion through the perfect lattice, while in a real film grain boundaries are often much faster.", "definitions": "The migration barrier is the highest saddle of the lowest path found on which the guest can travel without end, over the defect's lowest form. The pair has to travel as a whole, so the vacancy must also get round the guest, or leave it and come back. A binding energy is positive where the two attract. The activation energies are the highest saddle over the lone guest on its site, with and without the cost of making the vacancy, and hold at low temperature while few guests are paired. But where a vacancy costs less than the binding energy, most guests on these sites are paired in equilibrium, so the one with equilibrium vacancies counts from the pair, and equals the migration barrier. Clusters aren't allowed for. A guest that prefers another sort of site has to pay that difference too. A removed host atom goes to a reservoir at either of two limits. Each is where the host meets that pure element (body-centred cubic V; N₂ gas) or, if that comes first, where the other element's vacancies cost nothing. Each method has its own limits, which are named as in r²SCAN. These are outer bounds, which ignore antisites, the host's other compounds and any that the guest would form. A relaxation volume is by how much the defect would swell the crystal at a fixed shape (which the bulk modulus also assumes), and directions are on the conventional cell's three axes.", "known_errors": "Against measurements, the main method's activation energies with equilibrium vacancies, taken at a pure element's chemical potential or midway between the two and not at these records' narrower limits, were 51% off on average (2.25 eV, and at worst 101% too high, for Mo in MoSi₂) for 10 cases in TiC, ZrC, NbC, NiAl, MoSi₂, TiSi₂, CoSi₂ and TiN, and 9 were too high. That misses our mark for the values. The other functionals erred alike. The cell's size and the search's limits explain a part. The rest, which wasn't tested, is probably that real samples are off stoichiometry, and diffuse by clusters of defects or along boundaries. So diffusion in a real film may be many decades faster. The barrier wasn't checked apart from the other terms. In tests, a final mesh 1.6 times as dense moved 9 barriers by 0.01 eV on average (0.4% of their size, and 0.03 eV at most), and 21 vacancies' formation energies by 0.03 eV on average (1.4% of their size, and 0.13 eV at most). Cells of twice the size moved 14 barriers by 0.09 eV on average (3.0% of their size, and 0.39 eV at most), and 12 vacancies' formation energies by 0.07 eV on average (2.3% of their size, and 0.29 eV at most). VASP in our DFT code's place moved 7 barriers by 0.01 eV on average (0.3% of their size, and 0.02 eV at most), and 4 vacancies' formation energies by 0.01 eV on average (0.3% of their size, and 0.02 eV at most). The search can miss a lower path or form. Of 53 routes that a test searched again, twice as hard and with other potentials, 4 ended with a saddle or a resting form over 0.1 eV lower, and 2 with one that much higher, by up to 23% of the barrier. Binding energies are less sure in proportion. The denser mesh moved 7 of them by 0.03 eV on average (9% of their size, and 0.06 eV at most), and the larger cells moved 10 by 0.04 eV (10%, and 0.14 eV at most).", "doubts": ["Some of these results are doubtful; see the notes after them."], "host": {"name": "hexagonal VN", "structure": "WC type", "space_group": "P-6m2 (187)", "r²SCAN lattice constants, Å": [2.728, 2.728, 2.633], "r²SCAN bulk modulus, GPa": 359, "supercell": "128 sites, at least 10.53 Å from their images", "formation energy, eV per atom": {"r²SCAN": -1.35, "PBEsol": -1.38, "RPBE": -0.97, "optB86b-vdW": -1.37}, "r²SCAN mean Bader charges, e": {"V": 1.49, "N": -1.49}, "r²SCAN chemical potentials, in eV from the pure elements'": {"V-rich": {"V": 0.0, "N": -2.71}, "N-rich": {"V": -2.71, "N": 0.0}}}, "values": {"migration barrier, eV": {"r²SCAN": 3.01, "PBEsol": 3.02, "RPBE": 2.75, "optB86b-vdW": 2.92}, "vacancy's formation energy, eV": {"against pure N": {"r²SCAN": 3.87, "PBEsol": 3.91, "RPBE": 2.97, "optB86b-vdW": 3.9}, "V-rich": {"r²SCAN": 1.16, "PBEsol": 1.15, "RPBE": 1.02, "optB86b-vdW": 1.16}, "N-rich": {"r²SCAN": 3.87, "PBEsol": 3.91, "RPBE": 2.97, "optB86b-vdW": 3.9}}, "activation energy with equilibrium vacancies, eV": {"V-rich": {"PBEsol": 3.45, "RPBE": 3.16, "optB86b-vdW": 3.3}, "N-rich": {"PBEsol": 6.2, "RPBE": 5.1, "optB86b-vdW": 6.04}}, "binding energy of the lowest pair, eV": {"PBEsol": 0.73, "RPBE": 0.62, "optB86b-vdW": 0.77}, "activation energy at a fixed concentration of vacancies, eV": {"PBEsol": 2.29, "RPBE": 2.13, "optB86b-vdW": 2.14}, "r²SCAN binding energy of a pair 4.72 Å apart, partly with the quicker settings, eV": 0.1, "the path's highest hop that moves the guest": {"in which": "the guest moves 2.09 Å and an atom of V moves 1.75 Å", "its top over the lowest pair, eV": {"r²SCAN": 1.99, "PBEsol": 1.93, "RPBE": 1.77, "optB86b-vdW": 1.9}}, "directions": "That barrier is for travel within the (0 0 1) plane or any equivalent. A vacancy that goes further than 4.8 Å from the guest wasn't tried, and might open more directions at that barrier.", "migration barrier in all three dimensions (an upper bound), eV": {"r²SCAN": 3.32, "PBEsol": 3.22, "RPBE": 2.99, "optB86b-vdW": 3.14}}, "rates": {"about": "Each is log₁₀ of a rate in s⁻¹, as ν exp(−E/kT) with that functional's energy. ν is 12 THz, the frequency in a sine-shaped well of the limiting hop's r²SCAN height, length and mass. That leaves out the entropy and the number of equivalent hops, which can add two or more decades, and an error of 0.1 eV is 0.75 decades at 400 °C.", "one pair's passages over the highest saddle": {"100 °C": {"r²SCAN": -27.5, "PBEsol": -27.7, "RPBE": -24.1, "optB86b-vdW": -26.3}, "400 °C": {"r²SCAN": -9.4, "PBEsol": -9.5, "RPBE": -7.5, "optB86b-vdW": -8.7}, "800 °C": {"r²SCAN": -1.0, "PBEsol": -1.1, "RPBE": 0.2, "optB86b-vdW": -0.6}}}, "the lowest form, in r²SCAN": {"form": "The guest is on a site of V, 0.47 Å from its centre. Empty or shared sites: N (2.1 Å from the guest), N (2.5 Å from the guest). An atom of V (2.2 Å from the guest) lies off the sites, 2.09 Å from an atom of V.", "guest's nearest atoms' distances, Å": {"N": [1.82, 1.87, 2.13, 2.18], "V": [2.21]}, "guest's Bader charge, e": 2.13, "guest's Bader volume, Å³": 4.8, "guest's moment, μB": 0.0, "relaxation volume, Å³": 10.6, "atoms around the guest (x y z from it, Å)": "N -1.12 -0.94 -1.08; N 0.30 1.50 -1.08; N 1.69 -0.87 -0.95; N 0.32 1.42 1.63; V 1.62 -0.22 1.48; V 0.32 -0.13 -2.37; V -2.48 -0.11 0.30; V -1.09 2.26 0.30; V -1.05 -2.49 0.33; V 1.69 2.25 0.30; N -2.42 1.47 -1.01; V 1.69 -2.51 0.33; V 0.16 -0.11 3.06; N -2.41 1.43 1.63; V 3.27 -0.07 0.21; V -2.43 -0.13 -2.33; V -1.05 2.25 -2.33; N 0.32 -3.27 -0.99"}, "the highest saddle, in r²SCAN": {"on a hop in which": "an atom of N moves 2.63 Å", "guest's nearest atoms' distances, Å": {"N": [1.81, 1.88, 1.89, 1.92], "V": [2.21, 2.29]}, "guest's Bader charge, e": 2.3, "guest's Bader volume, Å³": 3.8, "guest's moment, μB": 0.01, "relaxation volume, Å³": 13.4, "atoms around the guest (x y z from it, Å)": "N 0.02 1.55 -0.93; N -1.38 -0.89 -0.91; N -0.85 0.53 1.60; N 1.41 -0.92 -0.93; V 0.56 -1.19 1.77; V 0.02 -0.10 -2.29; V -1.40 2.27 0.46; V 1.42 2.28 0.43; V -2.74 -0.05 0.47; V 2.76 -0.10 0.45; V -1.34 -2.52 0.43; V 1.45 -2.61 0.38; N -2.73 1.49 -0.86; N 2.75 1.47 -0.88; V -0.10 0.02 3.30; N 0.02 -3.28 -0.90; V -1.35 2.28 -2.19; V 1.39 2.28 -2.19; V -2.72 -0.10 -2.18"}, "path": {"about": "Energies here are r²SCAN's with the quicker settings, over form A, which is the lowest with the final ones. These hops can be repeated without end, and each round advances the guest by 2.36 Å along [1 2 0] on average.", "forms": {"A": {"energy, eV": 0.0, "form": "The guest is on a site of V, 0.47 Å from its centre. Empty or shared sites: N (2.1 Å from the guest), N (2.5 Å from the guest). An atom of V (2.2 Å from the guest) lies off the sites, 2.09 Å from an atom of V."}, "B": {"energy, eV": 0.58, "form": "The guest is on a site of N, 0.11 Å from its centre. Empty site: N (2.6 Å from the guest)."}, "C": {"energy, eV": 2.31, "form": "The guest is on a site of N, 0.17 Å from its centre. Empty or shared sites: N (2.9 Å from the guest), N (2.9 Å from the guest). An atom of N lies off the sites, 1.82 Å from the guest."}, "D": {"energy, eV": 0.73, "form": "The guest lies off the sites, 1.31 Å from the nearest. Empty sites: N (1.3 Å from the guest), N (1.7 Å from the guest)."}, "E": {"energy, eV": 0.51, "form": "The guest is on a site of V, 0.49 Å from its centre. Empty or shared sites: N (2.2 Å from the guest), N (2.5 Å from the guest). An atom of V (2.2 Å from the guest) lies off the sites, 2.08 Å from an atom of V."}}, "hops": [{"from": "A", "to": "B", "in which": "the guest moves 2.09 Å and an atom of V moves 1.75 Å", "top, eV": 1.92}, {"from": "B", "to": "C", "in which": "an atom of N moves 1.56 Å", "top, eV": 2.67}, {"from": "C", "to": "B", "in which": "an atom of N moves 1.56 Å", "top, eV": 2.67}, {"from": "B", "to": "D", "in which": "the guest moves 1.21 Å", "top, eV": 0.83}, {"from": "D", "to": "B", "in which": "the guest moves 1.56 Å", "top, eV": 0.83}, {"from": "B", "to": "A", "in which": "the guest moves 2.09 Å and an atom of V moves 1.75 Å", "top, eV": 1.92}, {"from": "A", "to": "E", "in which": "an atom of N moves 2.63 Å", "top, eV": 3.03}, {"from": "E", "to": "E", "in which": "an atom of V moves 1.34 Å", "top, eV": 0.72}, {"from": "E", "to": "A", "in which": "an atom of N moves 2.63 Å", "top, eV": 3.03}]}, "notes_on_the_results": {"doubts": ["The final run for the highest saddle fell 0.10 eV into another electronic or magnetic state, and the atoms weren't relaxed again.", "A host atom's hop limits the path, and atoms can take wrong sites well under its top. Cycles with two host atoms on wrong sites weren't tried, so the barrier is an upper bound.", "The final run for the lone guest fell 0.08 eV into another electronic or magnetic state, and the atoms weren't relaxed again.", "The host's atoms are arranged otherwise in the lowest pair than round the lone vacancy. The other methods take r²SCAN's choice for each, which may itself make their binding energies differ."]}, "run_times": ["r²SCAN relaxation of the perfect supercell, in our DFT code (128 atoms): 50 s on 16 vCPUs (AMD EPYC).", "r²SCAN single points at the full cutoff, on the fine mesh with a search for lower electronic states, and on the coarse mesh, in our DFT code, 8 runs (127 to 128 atoms): 336 to 1,703 s each on 32 vCPUs (AMD EPYC, Intel Xeon).", "single points in PBEsol, RPBE, optB86b-vdW, in our DFT code, 4 runs (127 to 128 atoms): 97 to 14,230 s each on 8 vCPUs (AMD EPYC, Intel Xeon).", "relaxations of a reference crystal or molecule in each functional, in our DFT code, 8 runs (1 to 2 atoms): 6 to 26 s each on 8 vCPUs (AMD EPYC, Intel Xeon).", "a search for forms and paths with the learned potential PET-OMat-S 1.0, which only proposes structures (127 atoms): 1,348 s on 8 vCPUs (AMD EPYC).", "a stretch of the search for the lowest path, which is many r²SCAN relaxations and elastic bands, in our DFT code, 3 runs (127 atoms): 1,814 to 2,978 s each on 16 vCPUs (AMD EPYC).", "single points in HSE06, in our DFT code (127 atoms): 338 s on one H100.", "a search for single sites' forms with the learned potential PET-OMat-S 1.0, which only proposes structures, 2 runs (127 to 128 atoms): 108 to 530 s each on 4 vCPUs (AMD EPYC).", "r²SCAN relaxations of one site, in our DFT code, 2 runs (127 to 128 atoms): 49 to 90 s each on 8 vCPUs (AMD EPYC)."]}